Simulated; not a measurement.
{"material": "ScPt on GaN(0001)", "family": "contacts to nitride semiconductors", "design": {"semiconductor": "GaN", "face": "(0001)", "contact": "ScPt"}, "name": "ScPt on GaN(0001)", "semiconductor": "GaN", "semiconductor_face": "(0001)", "contact": "ScPt", "contact_structure": "relaxed from COD 1523662", "contact_space_group": "Pm-3m", "spin": "none, so any magnetic order is left out", "terminating_element": null, "segregated_element": null, "method": "Periodic cells of alternating semiconductor and contact, each with two interfaces and its own orientation of the contact, which takes the strain. The learned potential PET-MAD chose each cell's endings and arrangement. Our DFT code then relaxed all but the semiconductor's middle in r²SCAN (PAW, 480 eV). A barrier joins r²SCAN's Fermi level to the bulk's HSE06 band edges through the electrostatic potential in that middle, with spin–orbit coupling in the valence edge. It is the named face's, and the interface energy is the mean of that face's and the opposite one's. The interface energy is against the bulk semiconductor and the strained contact, whose strain energy is the learned potential's, at the chemical potentials given, which are in the middle of any range that is left free, and against the pure element for any added atoms. That with no reservoir has each cell at the potentials that favour it least, of those that the two crystals allow. A relaxation has settled once its forces are under 0.12 eV/Å and the next step promises under 0.03 eV, or once they are under 0.35 eV/Å and two steps have gained under 0.03 eV.", "check_against_measurements": {"summary": "This method failed its comparison with measurements on such contacts. Against published electron barriers of 13 contacts on GaN and AlN, it was 1.16 eV off (root mean square), though studies of n-type and p-type layers differ by more than that among themselves. Within one study, the difference between two contacts was 1.00 eV off, which is worse than the 0.42 eV of predicting none. AlGaN₂, BN, most compounds and interface energies are unchecked. That comparison came before the search was made to favour stoichiometric faces, and a rerun of most of its cases was still worse than predicting none. The calculated gaps of GaN and AlN are 3.15 and 5.61 eV, against a measured 3.43 (Liu et al., MRS Proceedings) and 6.02 (Physical Review B 82, 075208, 2010). So these values are this method's, and aren't known to be a real contact's.", "properties": {}}, "notes": ["on this polar face the barrier is rough, as the potential's slope in the semiconductor's middle is followed in a straight line to the face", "every interface is clean and at 0 K; the search lets the outer 3 to 4 Å of each crystal mix, which for a reactive metal can take up most or all of the contact, as that may be only 11 Å thick", "the search is short and can miss the lowest arrangement, and the barriers have no image lowering or band bending", "the k-mesh is shifted to leave out the zone's centre, so states at a band's very edge aren't sampled; a negative barrier means that the Fermi level lies in the band, and its size is rough", "VASP supplied the band edges' small steps from the k-mesh to the true extrema, and the spin–orbit shift", "in choosing the cells, any more or less N than a stoichiometric face has was priced at whichever end of the semiconductor's range of chemical potentials favours it least", "the search could add or remove outer atoms, so the element that meets the contact needn't be the one that usually ends this face"], "caution": "Some of these results are doubtful; see the notes after them.", "electron_barrier_eV": 0.46, "hole_barrier_eV": 2.7, "hse06_band_gap_eV": 3.15, "interface_energy_J_per_m2": 0.85, "interface_energy_with_no_reservoir_J_per_m2": 1.79, "values_are": "means over the cells", "cells_without_a_result": 0, "barrier_standard_error_eV": 0.51, "barrier_standard_error_is": "from these cells' scatter", "chemical_potentials_against_the_elements_eV": {"Ga": -0.65, "N": -0.65, "Sc": -1.32, "Pt": -1.32}, "cells": [{"contact_face": "(110)", "contact_strains_percent": [6.2, -4.9], "area_angstrom2": 61.6, "formula": "Ga62N64Pt22Sc25", "electron_barrier_eV": -0.05, "hole_barrier_eV": 3.2, "interface_energy_J_per_m2": 1.23, "rough_electron_barrier_at_the_opposite_face_eV": 0.68, "depth_of_the_deepest_atom_whose_bonding_differs_from_the_bulks_angstrom": 5.2, "k_mesh": [6, 2, 1], "largest_force_eV_per_angstrom": 0.115, "relaxation_settled": true, "thickest_mixed_layer_angstrom": 4.2, "contact_atoms": 47, "contact_atoms_over_3.6_angstrom_from_the_semiconductors": 23, "structure_from_the_learned_potential": {"lattice_angstrom": [[0.0, 5.523, 0.0], [-11.159, -2.761, 0.0], [3.581, 1.037, 37.788]], "species": ["Pt", "Sc", "Pt", "Sc", "Sc", "Pt", "Sc", "Pt", "N", "Pt", "Pt", "Sc", "Sc", "Sc", "Sc", "N", "N", "N", "N", "N", "N", "N", "Ga", "Ga", "Ga", "Ga", "Ga", "Ga", "Ga", "N", "N", "N", "N", "N", "N", "N", "Ga", "Ga", "Ga", "Ga", "Ga", "Ga", "Ga", "N", "N", "N", "N", "N", "N", "N", "Ga", "Ga", "Ga", "Ga", "Ga", "Ga", "Ga", "N", "N", "N", "N", "N", "N", "N", "Ga", "Ga", "Ga", "Ga", "Ga", "Ga", "Ga", "N", "N", "N", "N", "N", "N", "N", "Ga", "Ga", "Ga", "Ga", "Ga", "Ga", "Ga", "N", "N", "N", "N", "N", "N", "N", "Ga", "Ga", "Ga", "Ga", "Ga", "Ga", "Ga", "N", "N", "N", "N", "N", "N", "N", "Ga", "Ga", "Ga", "Ga", "Ga", "Ga", "Ga", "Ga", "N", "Ga", "Ga", "Ga", "N", "N", "N", "N", "N", "Ga", "N", "Ga", "Ga", "N", "Ga", "N", "Sc", "N", "Ga", "N", "Ga", "N", "Sc", "N", "N", "Ga", "Ga", "Sc", "Sc", "Sc", "Pt", "Pt", "Pt", "Pt", "Ga", "Pt", "Pt", "Sc", "Pt", "Sc", "Sc", "Pt", "Sc", "Sc", "Sc", "Sc", "Sc", "Pt", "Pt", "Pt", "Pt", "Sc", "Sc", "Sc", "Sc", "Pt", "Pt", "Pt", "Pt"], "cartesian_positions_angstrom": [[-2.453, 0.301, -15.049], [-7.738, -1.32, -15.009], [-7.883, 1.408, -15.024], [-2.115, 2.969, -14.99], [-10.843, 2.007, -14.941], [-10.612, -0.733, -15.008], [-5.057, 0.964, -14.764], [-4.844, 3.72, -14.74], [-1.532, 4.558, -13.584], [-9.303, 3.104, -13.182], [-6.7, 0.082, -12.852], [-9.324, 0.339, -12.675], [-0.932, 0.742, -12.455], [-6.488, 2.845, -12.375], [-3.134, 3.875, -12.269], [-1.665, 2.697, -10.906], [-4.8, 2.771, -10.872], [-3.133, -0.108, -10.833], [-7.861, 2.79, -10.684], [-9.577, 0.074, -10.642], [-0.033, 0.058, -10.68], [-6.36, 0.004, -10.665], [-3.228, 1.746, -10.148], [-9.531, 1.946, -10.077], [-7.974, -0.893, -10.036], [-4.804, -0.937, -10.05], [-0.002, 1.914, -10.019], [-1.539, 4.54, -10.016], [-6.342, 1.787, -9.918], [-3.197, 1.816, -8.188], [-9.556, 1.877, -8.119], [-4.775, -0.933, -8.121], [-0.014, 1.863, -8.1], [-7.971, -0.904, -8.091], [-1.589, 4.578, -8.108], [-6.357, 1.837, -8.03], [-9.565, 0.033, -7.463], [-11.151, -2.752, -7.461], [-3.186, -0.006, -7.47], [-1.616, 2.741, -7.454], [-7.976, 2.782, -7.436], [-4.751, 2.755, -7.444], [-6.373, -0.02, -7.423], [-9.567, 0.007, -5.519], [-6.37, -0.005, -5.496], [-7.97, 2.764, -5.502], [-3.186, 0.001, -5.53], [-4.769, 2.76, -5.512], [-0.002, 0.002, -5.52], [-1.603, 2.757, -5.519], [0.001, 1.844, -4.867], [-7.975, -0.916, -4.859], [-9.566, 1.844, -4.861], [-4.774, -0.922, -4.859], [-6.373, 1.844, -4.863], [-1.593, 4.602, -4.868], [-3.185, 1.835, -4.856], [0.0, 1.841, -2.917], [-7.971, -0.92, -2.917], [-9.565, 1.841, -2.917], [-4.783, -0.92, -2.917], [-6.377, 1.841, -2.917], [-1.594, 4.602, -2.917], [-3.188, 1.841, -2.917], [-9.565, 0.0, -2.277], [-6.377, 0.0, -2.277], [-7.971, 2.761, -2.277], [-3.188, 0.0, -2.277], [-4.783, 2.761, -2.277], [0.0, 0.0, -2.277], [-1.594, 2.761, -2.277], [-9.565, 0.0, -0.32], [-6.377, 0.0, -0.32], [-7.971, 2.761, -0.32], [-3.188, 0.0, -0.32], [-4.783, 2.761, -0.32], [0.0, 0.0, -0.32], [-1.594, 2.761, -0.32], [0.0, 1.841, 0.32], [-7.971, -0.92, 0.32], [-9.565, 1.841, 0.32], [-4.783, -0.92, 0.32], [-6.377, 1.841, 0.32], [-1.594, 4.602, 0.32], [-3.188, 1.841, 0.32], [0.0, 1.841, 2.277], [-7.971, -0.92, 2.277], [-9.565, 1.841, 2.277], [-4.783, -0.92, 2.277], [-6.377, 1.841, 2.277], [-1.594, 4.602, 2.277], [-3.188, 1.841, 2.277], [-9.565, 0.0, 2.917], [-6.377, 0.0, 2.917], [-7.971, 2.761, 2.917], [-3.188, 0.0, 2.917], [-4.783, 2.761, 2.917], [0.0, 0.0, 2.917], [-1.594, 2.761, 2.917], [-9.612, -0.012, 4.882], [-6.373, -0.003, 4.896], [-7.945, 2.791, 4.846], [-3.168, -0.006, 4.898], [-4.789, 2.691, 4.833], [-0.016, 0.016, 4.919], [-1.595, 2.787, 4.929], [-0.042, 1.838, 5.596], [-7.985, -0.88, 5.46], [-9.569, 1.843, 5.547], [-4.773, -0.975, 5.552], [-6.394, 1.828, 5.473], [-1.582, 4.617, 5.595], [-3.179, 1.844, 5.492], [-8.464, 2.704, 7.553], [-8.123, -0.858, 7.476], [-3.391, 0.079, 7.916], [-9.686, 0.29, 7.899], [-4.874, 3.156, 7.602], [-1.679, 4.709, 7.655], [-3.314, 1.944, 7.527], [-0.124, 1.963, 7.692], [-6.536, 1.96, 7.639], [-9.598, 1.946, 8.945], [-6.606, 0.043, 8.295], [-4.87, -0.781, 8.746], [-0.21, 0.18, 8.578], [-1.81, 2.885, 8.426], [-6.857, 0.238, 10.253], [-9.822, 2.182, 10.874], [-0.42, 0.263, 10.526], [-6.902, 2.279, 10.02], [-2.083, 2.992, 10.416], [-5.125, -0.664, 10.641], [-5.363, 2.992, 11.159], [-1.892, 4.763, 11.334], [-9.837, 0.392, 11.602], [-0.452, 2.103, 11.511], [-3.626, 0.209, 11.438], [-8.185, 3.077, 11.462], [-3.627, 2.175, 11.435], [-8.089, -0.473, 11.575], [-9.61, 0.887, 13.604], [-6.605, 2.928, 12.962], [-3.898, -0.168, 13.495], [-6.838, 0.078, 13.817], [-1.269, 4.225, 13.812], [-3.881, 2.575, 14.014], [-10.169, -1.986, 13.926], [-1.445, 1.592, 14.192], [-8.425, 1.802, 16.044], [-5.331, 4.241, 15.976], [-5.599, 1.468, 15.885], [-10.93, 0.008, 16.0], [-8.22, -1.0, 15.778], [-11.183, 2.695, 16.094], [-2.815, 0.673, 16.236], [-2.637, 3.49, 16.12], [-4.295, -0.277, 18.343], [-1.298, 1.768, 18.333], [-6.886, 3.017, 18.192], [-9.807, 1.004, 18.297], [-4.076, 2.496, 18.334], [-1.52, 4.52, 18.483], [-7.085, 0.216, 18.201], [-9.6, -1.734, 18.146], [-2.877, 3.575, 20.64], [-11.171, 2.842, 20.571], [-5.62, 1.326, 20.559], [-8.465, -0.666, 20.525], [-2.709, 0.874, 20.622], [-11.328, 0.092, 20.686], [-5.742, 4.04, 20.578], [-8.32, 2.105, 20.416]]}, "structure_relaxed_in_r2scan": {"lattice_angstrom": [[0.0, 5.523, 0.0], [-11.159, -2.761, 0.0], [3.537, 1.172, 37.766]], "species": ["Pt", "Sc", "Pt", "Sc", "Sc", "Pt", "Sc", "Pt", "N", "Pt", "Pt", "Sc", "Sc", "Sc", "Sc", "N", "N", "N", "N", "N", "N", "N", "Ga", "Ga", "Ga", "Ga", "Ga", "Ga", "Ga", "N", "N", "N", "N", "N", "N", "N", "Ga", "Ga", "Ga", "Ga", "Ga", "Ga", "Ga", "N", "N", "N", "N", "N", "N", "N", "Ga", "Ga", "Ga", "Ga", "Ga", "Ga", "Ga", "N", "N", "N", "N", "N", "N", "N", "Ga", "Ga", "Ga", "Ga", "Ga", "Ga", "Ga", "N", "N", "N", "N", "N", "N", "N", "Ga", "Ga", "Ga", "Ga", "Ga", "Ga", "Ga", "N", "N", "N", "N", "N", "N", "N", "Ga", "Ga", "Ga", "Ga", "Ga", "Ga", "Ga", "N", "N", "N", "N", "N", "N", "N", "Ga", "Ga", "Ga", "Ga", "Ga", "Ga", "Ga", "Ga", "N", "Ga", "Ga", "Ga", "N", "N", "N", "N", "N", "Ga", "N", "Ga", "Ga", "N", "Ga", "N", "Sc", "N", "Ga", "N", "Ga", "N", "Sc", "N", "N", "Ga", "Ga", "Sc", "Sc", "Sc", "Pt", "Pt", "Pt", "Pt", "Ga", "Pt", "Pt", "Sc", "Pt", "Sc", "Sc", "Pt", "Sc", "Sc", "Sc", "Sc", "Sc", "Pt", "Pt", "Pt", "Pt", "Sc", "Sc", "Sc", "Sc", "Pt", "Pt", "Pt", "Pt"], "cartesian_positions_angstrom": [[-2.464, 0.262, -15.026], [-7.71, -1.346, -15.018], [-7.869, 1.383, -15.06], [-2.082, 2.919, -14.978], [-10.811, 1.98, -14.937], [-10.57, -0.719, -15.03], [-5.044, 0.951, -14.75], [-4.84, 3.704, -14.727], [-1.542, 4.537, -13.576], [-9.28, 3.085, -13.176], [-6.67, 0.074, -12.833], [-9.291, 0.324, -12.697], [-0.889, 0.697, -12.502], [-6.514, 2.793, -12.417], [-3.176, 3.911, -12.315], [-1.668, 2.712, -10.872], [-4.812, 2.776, -10.83], [-3.15, -0.106, -10.804], [-7.859, 2.79, -10.648], [-9.578, 0.061, -10.646], [-0.039, 0.055, -10.66], [-6.364, 0.015, -10.634], [-3.23, 1.755, -10.169], [-9.533, 1.939, -10.107], [-7.97, -0.895, -10.049], [-4.814, -0.937, -10.048], [-0.017, 1.912, -10.04], [-1.553, 4.537, -10.031], [-6.345, 1.799, -9.922], [-3.2, 1.818, -8.168], [-9.56, 1.872, -8.114], [-4.778, -0.933, -8.095], [-0.015, 1.862, -8.093], [-7.977, -0.903, -8.072], [-1.596, 4.58, -8.094], [-6.36, 1.839, -8.015], [-9.57, 0.032, -7.476], [-11.155, -2.753, -7.481], [-3.188, -0.004, -7.478], [-1.618, 2.742, -7.468], [-7.98, 2.78, -7.452], [-4.755, 2.754, -7.45], [-6.377, -0.018, -7.435], [-9.571, 0.008, -5.51], [-6.373, -0.005, -5.488], [-7.972, 2.764, -5.496], [-3.187, 0.002, -5.518], [-4.772, 2.761, -5.499], [-0.004, 0.004, -5.517], [-1.604, 2.758, -5.512], [-0.002, 1.843, -4.879], [-7.978, -0.917, -4.871], [-9.569, 1.845, -4.874], [-4.777, -0.921, -4.869], [-6.376, 1.843, -4.873], [-1.594, 4.602, -4.879], [-3.187, 1.836, -4.866], [0.0, 1.841, -2.917], [-7.971, -0.92, -2.917], [-9.565, 1.841, -2.917], [-4.783, -0.92, -2.917], [-6.377, 1.841, -2.917], [-1.594, 4.602, -2.917], [-3.188, 1.841, -2.917], [-9.565, 0.0, -2.277], [-6.377, 0.0, -2.277], [-7.971, 2.761, -2.277], [-3.188, 0.0, -2.277], [-4.783, 2.761, -2.277], [0.0, 0.0, -2.277], [-1.594, 2.761, -2.277], [-9.565, 0.0, -0.32], [-6.377, 0.0, -0.32], [-7.971, 2.761, -0.32], [-3.188, 0.0, -0.32], [-4.783, 2.761, -0.32], [0.0, 0.0, -0.32], [-1.594, 2.761, -0.32], [0.0, 1.841, 0.32], [-7.971, -0.92, 0.32], [-9.565, 1.841, 0.32], [-4.783, -0.92, 0.32], [-6.377, 1.841, 0.32], [-1.594, 4.602, 0.32], [-3.188, 1.841, 0.32], [0.0, 1.841, 2.277], [-7.971, -0.92, 2.277], [-9.565, 1.841, 2.277], [-4.783, -0.92, 2.277], [-6.377, 1.841, 2.277], [-1.594, 4.602, 2.277], [-3.188, 1.841, 2.277], [-9.565, 0.0, 2.917], [-6.377, 0.0, 2.917], [-7.971, 2.761, 2.917], [-3.188, 0.0, 2.917], [-4.783, 2.761, 2.917], [0.0, 0.0, 2.917], [-1.594, 2.761, 2.917], [-9.612, 0.002, 4.89], [-6.378, -0.005, 4.894], [-7.925, 2.804, 4.822], [-3.174, -0.015, 4.897], [-4.781, 2.676, 4.818], [-0.018, 0.018, 4.914], [-1.593, 2.777, 4.926], [-0.039, 1.84, 5.611], [-7.992, -0.879, 5.476], [-9.552, 1.87, 5.517], [-4.781, -0.998, 5.546], [-6.389, 1.827, 5.488], [-1.588, 4.608, 5.598], [-3.18, 1.835, 5.501], [-8.466, 2.663, 7.536], [-8.142, -0.892, 7.488], [-3.384, 0.062, 7.956], [-9.687, 0.153, 8.07], [-4.888, 3.117, 7.632], [-1.693, 4.68, 7.635], [-3.318, 1.918, 7.52], [-0.129, 1.927, 7.692], [-6.543, 1.933, 7.604], [-9.611, 1.89, 8.906], [-6.608, 0.015, 8.311], [-4.871, -0.81, 8.724], [-0.227, 0.126, 8.58], [-1.816, 2.859, 8.442], [-6.891, 0.193, 10.228], [-9.859, 2.15, 10.886], [-0.44, 0.23, 10.494], [-6.966, 2.235, 10.027], [-2.096, 2.963, 10.383], [-5.171, -0.716, 10.649], [-5.39, 2.926, 11.068], [-1.909, 4.721, 11.337], [-9.873, 0.329, 11.526], [-0.501, 2.07, 11.516], [-3.637, 0.166, 11.361], [-8.223, 3.032, 11.455], [-3.664, 2.133, 11.44], [-8.1, -0.516, 11.599], [-9.609, 0.861, 13.558], [-6.579, 2.903, 12.959], [-3.902, -0.189, 13.455], [-6.828, 0.056, 13.757], [-1.226, 4.232, 13.762], [-3.801, 2.547, 13.943], [-10.128, -1.994, 13.885], [-1.385, 1.578, 14.179], [-8.341, 1.819, 15.938], [-5.279, 4.236, 15.954], [-5.525, 1.469, 15.823], [-10.898, -0.008, 15.972], [-8.176, -0.981, 15.736], [-11.116, 2.686, 16.071], [-2.725, 0.697, 16.218], [-2.594, 3.514, 16.09], [-4.24, -0.254, 18.299], [-1.277, 1.819, 18.324], [-6.874, 3.065, 18.148], [-9.755, 1.002, 18.25], [-4.083, 2.506, 18.284], [-1.448, 4.558, 18.444], [-7.006, 0.266, 18.187], [-9.564, -1.737, 18.128], [-2.864, 3.642, 20.6], [-11.17, 2.928, 20.564], [-5.617, 1.417, 20.511], [-8.464, -0.63, 20.513], [-2.72, 0.929, 20.598], [-11.323, 0.191, 20.655], [-5.732, 4.138, 20.515], [-8.328, 2.126, 20.383]]}}, {"contact_face": "(111)", "contact_strains_percent": [4.8, 4.8], "area_angstrom2": 61.6, "formula": "Ga60N64Pt21Sc26", "electron_barrier_eV": 0.96, "hole_barrier_eV": 2.19, "interface_energy_J_per_m2": 0.47, "rough_electron_barrier_at_the_opposite_face_eV": 0.43, "k_mesh": [4, 4, 1], "largest_force_eV_per_angstrom": 0.309, "relaxation_settled": true, "thickest_mixed_layer_angstrom": 1.6, "contact_atoms": 47, "contact_atoms_over_3.6_angstrom_from_the_semiconductors": 26, "structure_from_the_learned_potential": {"lattice_angstrom": [[-1.594, 8.284, 0.0], [-6.377, -5.523, 0.0], [-2.742, -4.235, 37.69]], "species": ["Pt", "Pt", "Pt", "Sc", "Sc", "Sc", "Pt", "Pt", "Pt", "N", "Sc", "Sc", "Sc", "Sc", "N", "N", "N", "N", "N", "N", "N", "Ga", "Ga", "Ga", "Ga", "Ga", "Ga", "Ga", "N", "N", "N", "N", "N", "N", "N", "Ga", "Ga", "Ga", "Ga", "Ga", "Ga", "Ga", "N", "N", "N", "N", "N", "N", "N", "Ga", "Ga", "Ga", "Ga", "Ga", "Ga", "Ga", "N", "N", "N", "N", "N", "N", "N", "Ga", "Ga", "Ga", "Ga", "Ga", "Ga", "Ga", "N", "N", "N", "N", "N", "N", "N", "Ga", "Ga", "Ga", "Ga", "Ga", "Ga", "Ga", "N", "N", "N", "N", "N", "N", "N", "Ga", "Ga", "Ga", "Ga", "Ga", "Ga", "Ga", "N", "N", "N", "N", "N", "N", "N", "Ga", "Ga", "Ga", "Ga", "Ga", "Ga", "Ga", "Ga", "Ga", "N", "N", "N", "N", "N", "N", "Ga", "N", "Ga", "Ga", "Ga", "Ga", "Ga", "N", "Sc", "N", "N", "N", "N", "Sc", "Ga", "N", "Ga", "Ga", "N", "Sc", "Sc", "Pt", "Pt", "Pt", "Sc", "Sc", "Sc", "Pt", "Pt", "Pt", "Sc", "Sc", "Sc", "Pt", "Pt", "Pt", "Sc", "Sc", "Sc", "Pt", "Pt", "Pt", "Sc", "Sc", "Sc", "Pt", "Pt", "Pt", "Sc", "Sc", "Sc"], "cartesian_positions_angstrom": [[-4.042, -0.933, -15.234], [-7.337, 2.954, -15.641], [-2.267, 3.975, -15.785], [-4.559, 2.012, -14.97], [-2.946, 6.551, -14.69], [-6.174, -2.522, -14.624], [-5.318, 4.548, -14.012], [-1.688, 0.933, -14.016], [-6.71, 0.291, -14.005], [-3.422, 1.832, -13.322], [-7.363, 2.887, -12.843], [-2.91, 3.551, -12.455], [-4.77, 0.913, -12.07], [-3.323, -1.977, -12.036], [-3.279, 5.498, -10.875], [-6.34, -5.483, -10.773], [-1.644, 2.85, -10.779], [-3.262, -0.092, -10.781], [-4.725, 2.665, -10.758], [-4.72, -2.751, -10.699], [-6.314, 0.064, -10.668], [-6.402, -3.609, -10.173], [-1.536, -0.895, -10.12], [-1.552, 4.686, -10.108], [-3.093, 1.804, -10.002], [-4.795, 4.477, -9.994], [-6.407, 1.876, -9.971], [-4.852, -0.954, -9.891], [-6.383, -3.666, -8.178], [-1.591, -0.923, -8.172], [-1.602, 4.626, -8.145], [-3.17, 1.816, -8.095], [-4.773, 4.574, -8.09], [-6.375, 1.864, -8.062], [-4.788, -0.927, -8.009], [-1.577, 2.781, -7.478], [-3.183, 5.531, -7.467], [-0.016, 0.03, -7.472], [-4.794, -2.793, -7.444], [-3.166, -0.017, -7.434], [-6.401, 0.014, -7.427], [-4.762, 2.742, -7.421], [-4.786, -2.777, -5.51], [-6.381, 0.003, -5.499], [-3.182, -0.004, -5.504], [-4.774, 2.756, -5.497], [-0.006, 0.009, -5.528], [-1.591, 2.771, -5.534], [-3.188, 5.526, -5.525], [-6.384, -3.679, -4.86], [-1.596, 4.604, -4.861], [-4.783, -0.926, -4.865], [-6.381, 1.847, -4.862], [-1.588, -0.921, -4.86], [-3.176, 1.84, -4.861], [-4.779, 4.603, -4.861], [-6.377, -3.682, -2.917], [-1.594, 4.602, -2.917], [-4.783, -0.92, -2.917], [-6.377, 1.841, -2.917], [-1.594, -0.92, -2.917], [-3.188, 1.841, -2.917], [-4.783, 4.602, -2.917], [-4.783, -2.761, -2.277], [-6.377, 0.0, -2.277], [-3.188, 0.0, -2.277], [-4.783, 2.761, -2.277], [0.0, 0.0, -2.277], [-1.594, 2.761, -2.277], [-3.188, 5.522, -2.277], [-4.783, -2.761, -0.32], [-6.377, 0.0, -0.32], [-3.188, 0.0, -0.32], [-4.783, 2.761, -0.32], [0.0, 0.0, -0.32], [-1.594, 2.761, -0.32], [-3.188, 5.522, -0.32], [-6.377, -3.682, 0.32], [-1.594, 4.602, 0.32], [-4.783, -0.92, 0.32], [-6.377, 1.841, 0.32], [-1.594, -0.92, 0.32], [-3.188, 1.841, 0.32], [-4.783, 4.602, 0.32], [-6.377, -3.682, 2.277], [-1.594, 4.602, 2.277], [-4.783, -0.92, 2.277], [-6.377, 1.841, 2.277], [-1.594, -0.92, 2.277], [-3.188, 1.841, 2.277], [-4.783, 4.602, 2.277], [-4.783, -2.761, 2.917], [-6.377, 0.0, 2.917], [-3.188, 0.0, 2.917], [-4.783, 2.761, 2.917], [0.0, 0.0, 2.917], [-1.594, 2.761, 2.917], [-3.188, 5.522, 2.917], [-4.758, -2.758, 4.913], [-6.369, -0.048, 4.846], [-3.19, 0.032, 4.924], [-4.787, 2.755, 4.903], [-0.025, 0.02, 4.849], [-1.617, 2.753, 4.895], [-3.204, 5.518, 4.881], [-6.382, -3.655, 5.468], [-1.614, 4.594, 5.475], [-4.758, -0.915, 5.498], [-6.402, 1.828, 5.523], [-1.603, -0.929, 5.478], [-3.201, 1.872, 5.593], [-4.764, 4.576, 5.555], [0.221, -0.088, 7.674], [-6.372, 0.344, 7.542], [-6.322, -3.687, 7.455], [-1.514, -0.913, 7.456], [-4.716, 4.606, 7.548], [-1.528, 4.682, 7.456], [-4.756, -0.799, 7.58], [-6.394, 1.831, 8.804], [-4.744, -2.748, 8.069], [-3.13, 1.95, 7.674], [-4.708, 2.872, 8.428], [-3.024, 0.052, 8.132], [-3.079, 5.574, 8.228], [-1.417, 2.902, 8.201], [-6.509, 2.066, 10.635], [-4.718, -2.682, 9.974], [-4.933, -0.639, 10.247], [-3.003, 5.656, 10.18], [-3.018, -0.038, 10.089], [-1.227, 3.101, 10.176], [-4.649, 3.055, 10.452], [-2.882, 1.906, 10.684], [-4.725, 4.958, 10.804], [-5.573, 0.743, 11.788], [-1.87, 4.531, 11.372], [-6.116, -3.279, 11.168], [-7.874, 3.086, 11.511], [-1.639, -0.962, 11.432], [-4.974, 2.714, 12.624], [-4.161, -2.752, 13.018], [-2.399, 2.218, 13.198], [-1.103, 6.114, 13.226], [-0.006, 0.701, 13.692], [-3.163, 4.7, 14.079], [-4.754, -0.167, 13.586], [-2.104, -0.861, 14.481], [-0.229, 3.457, 14.461], [-5.76, 2.25, 15.073], [-2.991, 1.522, 15.67], [-4.379, -3.167, 15.611], [-1.214, 6.092, 15.911], [-0.263, 0.508, 16.684], [-3.506, 4.162, 16.714], [-4.932, -0.482, 16.393], [-5.583, 2.608, 17.704], [-0.711, 3.286, 17.221], [-2.342, -1.244, 17.412], [-2.695, 1.601, 18.386], [-4.528, -2.934, 18.299], [-1.362, 6.457, 18.556], [-0.284, 0.774, 19.496], [-3.244, 4.325, 19.38], [-5.002, -0.176, 19.118], [-5.637, 2.533, 20.382], [-0.516, 3.642, 19.965], [-2.464, -1.095, 20.234], [-3.03, 1.551, 21.107], [-4.46, -2.989, 21.05], [-1.378, 6.189, 21.159]]}, "structure_relaxed_in_r2scan": {"lattice_angstrom": [[-1.594, 8.284, 0.0], [-6.377, -5.523, 0.0], [-2.694, -4.137, 37.674]], "species": ["Pt", "Pt", "Pt", "Sc", "Sc", "Sc", "Pt", "Pt", "Pt", "N", "Sc", "Sc", "Sc", "Sc", "N", "N", "N", "N", "N", "N", "N", "Ga", "Ga", "Ga", "Ga", "Ga", "Ga", "Ga", "N", "N", "N", "N", "N", "N", "N", "Ga", "Ga", "Ga", "Ga", "Ga", "Ga", "Ga", "N", "N", "N", "N", "N", "N", "N", "Ga", "Ga", "Ga", "Ga", "Ga", "Ga", "Ga", "N", "N", "N", "N", "N", "N", "N", "Ga", "Ga", "Ga", "Ga", "Ga", "Ga", "Ga", "N", "N", "N", "N", "N", "N", "N", "Ga", "Ga", "Ga", "Ga", "Ga", "Ga", "Ga", "N", "N", "N", "N", "N", "N", "N", "Ga", "Ga", "Ga", "Ga", "Ga", "Ga", "Ga", "N", "N", "N", "N", "N", "N", "N", "Ga", "Ga", "Ga", "Ga", "Ga", "Ga", "Ga", "Ga", "Ga", "N", "N", "N", "N", "N", "N", "Ga", "N", "Ga", "Ga", "Ga", "Ga", "Ga", "N", "Sc", "N", "N", "N", "N", "Sc", "Ga", "N", "Ga", "Ga", "N", "Sc", "Sc", "Pt", "Pt", "Pt", "Sc", "Sc", "Sc", "Pt", "Pt", "Pt", "Sc", "Sc", "Sc", "Pt", "Pt", "Pt", "Sc", "Sc", "Sc", "Pt", "Pt", "Pt", "Sc", "Sc", "Sc", "Pt", "Pt", "Pt", "Sc", "Sc", "Sc"], "cartesian_positions_angstrom": [[-3.927, -0.743, -15.668], [-7.279, 3.183, -15.726], [-2.263, 4.07, -15.654], [-4.606, 2.15, -14.88], [-2.938, 6.683, -14.796], [-6.078, -2.371, -14.749], [-5.133, 4.763, -14.104], [-1.606, 1.118, -14.051], [-6.731, 0.462, -14.031], [-3.37, 1.836, -13.266], [-7.264, 3.069, -12.904], [-2.71, 3.604, -12.642], [-4.77, 0.95, -12.063], [-3.295, -2.024, -12.024], [-3.27, 5.49, -10.828], [-6.338, -5.474, -10.798], [-1.64, 2.857, -10.769], [-3.269, -0.094, -10.781], [-4.771, 2.648, -10.7], [-4.715, -2.762, -10.673], [-6.317, 0.051, -10.632], [-6.405, -3.611, -10.187], [-1.534, -0.884, -10.146], [-1.561, 4.677, -10.106], [-3.101, 1.827, -10.036], [-4.784, 4.461, -9.993], [-6.433, 1.866, -9.974], [-4.848, -0.96, -9.901], [-6.386, -3.665, -8.165], [-1.588, -0.919, -8.168], [-1.601, 4.625, -8.124], [-3.172, 1.818, -8.095], [-4.774, 4.573, -8.07], [-6.388, 1.859, -8.042], [-4.784, -0.931, -8.0], [-1.582, 2.779, -7.486], [-3.184, 5.532, -7.478], [-0.02, 0.032, -7.475], [-4.794, -2.796, -7.453], [-3.166, -0.015, -7.451], [-6.398, 0.009, -7.436], [-4.768, 2.737, -7.435], [-4.785, -2.774, -5.503], [-6.382, 0.001, -5.492], [-3.18, -0.004, -5.504], [-4.775, 2.754, -5.494], [-0.009, 0.007, -5.518], [-1.592, 2.767, -5.524], [-3.19, 5.528, -5.52], [-6.383, -3.68, -4.866], [-1.6, 4.602, -4.868], [-4.782, -0.925, -4.872], [-6.383, 1.845, -4.868], [-1.591, -0.922, -4.864], [-3.179, 1.838, -4.867], [-4.779, 4.6, -4.869], [-6.377, -3.682, -2.917], [-1.594, 4.602, -2.917], [-4.783, -0.92, -2.917], [-6.377, 1.841, -2.917], [-1.594, -0.92, -2.917], [-3.188, 1.841, -2.917], [-4.783, 4.602, -2.917], [-4.783, -2.761, -2.277], [-6.377, 0.0, -2.277], [-3.188, 0.0, -2.277], [-4.783, 2.761, -2.277], [0.0, 0.0, -2.277], [-1.594, 2.761, -2.277], [-3.188, 5.522, -2.277], [-4.783, -2.761, -0.32], [-6.377, 0.0, -0.32], [-3.188, 0.0, -0.32], [-4.783, 2.761, -0.32], [0.0, 0.0, -0.32], [-1.594, 2.761, -0.32], [-3.188, 5.522, -0.32], [-6.377, -3.682, 0.32], [-1.594, 4.602, 0.32], [-4.783, -0.92, 0.32], [-6.377, 1.841, 0.32], [-1.594, -0.92, 0.32], [-3.188, 1.841, 0.32], [-4.783, 4.602, 0.32], [-6.377, -3.682, 2.277], [-1.594, 4.602, 2.277], [-4.783, -0.92, 2.277], [-6.377, 1.841, 2.277], [-1.594, -0.92, 2.277], [-3.188, 1.841, 2.277], [-4.783, 4.602, 2.277], [-4.783, -2.761, 2.917], [-6.377, 0.0, 2.917], [-3.188, 0.0, 2.917], [-4.783, 2.761, 2.917], [0.0, 0.0, 2.917], [-1.594, 2.761, 2.917], [-3.188, 5.522, 2.917], [-4.778, -2.766, 4.867], [-6.373, 0.004, 4.858], [-3.188, 0.008, 4.888], [-4.762, 2.75, 4.874], [0.0, -0.009, 4.852], [-1.606, 2.765, 4.877], [-3.187, 5.517, 4.855], [-6.386, -3.693, 5.476], [-1.589, 4.616, 5.503], [-4.791, -0.919, 5.505], [-6.369, 1.85, 5.496], [-1.591, -0.936, 5.499], [-3.18, 1.84, 5.572], [-4.77, 4.592, 5.5], [-0.033, -0.004, 8.083], [-6.382, 0.053, 8.135], [-6.398, -3.71, 7.4], [-1.591, -0.97, 7.435], [-4.763, 4.583, 7.442], [-1.571, 4.642, 7.443], [-4.809, -0.934, 7.458], [-6.392, 1.888, 7.411], [-4.8, -2.819, 8.024], [-3.164, 1.837, 7.61], [-4.823, 2.778, 8.137], [-3.175, -0.101, 8.103], [-3.178, 5.487, 8.15], [-1.494, 2.84, 8.116], [-6.475, 1.4, 10.285], [-4.857, -2.933, 9.904], [-4.986, -1.022, 10.625], [-3.248, 5.352, 10.074], [-3.197, -0.232, 10.044], [-1.328, 2.93, 10.047], [-4.917, 2.68, 10.164], [-3.03, 1.762, 10.398], [-4.921, 4.612, 10.734], [-5.685, 0.502, 11.993], [-2.019, 4.35, 11.253], [-6.312, -3.809, 10.875], [-7.996, 2.62, 10.025], [-1.564, -1.097, 11.049], [-5.06, 2.425, 12.485], [-4.501, -3.108, 12.988], [-2.377, 2.368, 12.932], [-1.282, 6.254, 12.982], [-0.162, 0.761, 13.774], [-3.467, 4.759, 13.851], [-4.985, -0.408, 13.766], [-2.219, -0.846, 14.364], [-0.593, 3.55, 14.784], [-5.831, 2.398, 14.979], [-3.028, 1.642, 15.418], [-4.543, -3.065, 15.68], [-1.413, 6.185, 15.689], [-0.328, 0.699, 16.548], [-3.535, 4.065, 16.518], [-5.162, -0.227, 16.558], [-5.657, 2.547, 17.583], [-0.899, 3.436, 17.398], [-2.518, -1.045, 17.239], [-2.978, 1.498, 18.228], [-4.573, -2.76, 18.359], [-1.588, 6.502, 18.359], [-0.39, 0.824, 19.298], [-3.542, 4.558, 19.191], [-5.175, -0.167, 19.269], [-5.619, 2.824, 20.247], [-1.038, 3.578, 20.1], [-2.581, -0.999, 20.143], [-3.031, 1.741, 21.009], [-4.583, -2.848, 21.06], [-1.409, 6.341, 20.98]]}}], "notes_on_the_results": {"notes": ["in cell 1 one or more of the contact's atoms have at least four N neighbours, as in their nitride, which the mixed layer's thickness can miss; the barrier is that of this reacted interface", "at electron barriers under 0.29 eV the Fermi level is inside r²SCAN's own conduction band, whose electrons may hold the barrier up", "in all of its cells the two crystals have mixed, so the interface isn't abrupt: the barrier there is that of the mixed layer found, and not of the contact's own crystal and face, and the interface energy includes the heat of that reaction, as far as this thin cell and short search let it go", "the search could add or remove atoms at the chemical potentials given, as if from a reservoir, and the interface energy includes what that gained; had the two crystals been their only source, with pure elements left over, the same cells would give 1.79 J/m², or less if those elements reacted in turn"]}, "run_times": ["structure search with the learned potential PET-MAD, 2 runs (171 to 173 atoms): 724 to 1,041 s each on 16 vCPUs (AMD EPYC, Intel Xeon).", "r²SCAN relaxation in our DFT code, 2 runs (171 to 173 atoms): 548 to 617 s each on 16 vCPUs (AMD EPYC).", "r²SCAN single point in our DFT code (173 atoms): 628 s on 16 vCPUs (AMD EPYC).", "r²SCAN single point in our DFT code (171 atoms): 284 s on 16 vCPUs (AMD EPYC)."]}